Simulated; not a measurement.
{"formula": "YBi2O4Cl", "space_group": "P4/mmm", "property": "orbital make-up of the electronic states", "method": {"name": "r²SCAN, with Löwdin's projections of the states", "program": "our DFT code", "known_error": "In our tests on 61 crystals, our DFT code and VASP agreed within 0.05 eV on a centre and 1 point on a share nine times in ten, but another choice of orbitals often changes a share by 10 to 60% of itself, and typically moves a centre by 0.1 eV, or by 0.3 for an early metal's d and 0.7 for a metal's p."}, "notes": ["Our DFT code projects the states on free atoms' orbitals, made orthogonal by Löwdin's method, and our own script averages over energy, so counts and shares are approximate.", "A shell's centre is the mean energy of the middle 80% of its filled states, over all its element's atoms, and its marks are the means around their 10% and 90% points. Its count includes its share of the bonds, so a formally empty shell has one too.", "What a shell has below the lowest energy that is counted, as in the 2s bands of N, O and F, is left out, so its count can be short.", "Energies are from the valence-band top, and states are counted down to −12 eV, or −17 for Bi 6s. A shell may have gaps between its marks, so its centre is a mean and needn't be a level. Weight in a distant band can pull a mark far out, and the centre too.", "The shares of the highest filled and the lowest empty state are means over any states that are degenerate with them. Those within 0.3 eV can differ, since a flatter band nearby can outweigh that state.", "The rest of the states lies in shells that aren't named, such as most elements' outer s, or in no orbital, as between the atoms. Most metals' empty p shells aren't projected on, so their neighbours' counts and shares take in part of that weight.", "The d shell of Y is wide enough to take in part of the neighbours' states, so its weight in the filled states can be too high.", "These states are calculated without spin–orbit coupling, which would split Bi 6p.", "The remaining notes are on the crystal's structure and ground state.", "The gap in r²SCAN is typically 20 to 30% too narrow, by our tests.", "With spin–orbit coupling a gap in r²SCAN is usually too narrow, so it needn't be nearer the real one than the gap without."], "structure": {"cell": {"a": 3.86, "c": 8.981}, "sites": [["Y", "1a", 0, 0, 0], ["Bi", "2h", 0.5, 0.5, 0.2773], ["O", "4i", 0, 0.5, 0.1538], ["Cl", "1b", 0, 0, 0.5]], "relaxed_in": "r²SCAN", "starting_structure": "a measured one from the Crystallography Open Database"}, "values": {"filled_shells": {"Y 4d": {"electrons_per_atom": 1.1, "centre_eV": -2.85, "lower_mark_eV": -4.8, "upper_mark_eV": -1.1}, "Bi 6s": {"electrons_per_atom": 1.7, "centre_eV": -8.15, "lower_mark_eV": -9.9, "upper_mark_eV": -1.2}, "Bi 6p": {"electrons_per_atom": 1.4, "centre_eV": -3.37, "lower_mark_eV": -4.5, "upper_mark_eV": -1.1}, "O 2p": {"electrons_per_atom": 5.0, "centre_eV": -2.26, "lower_mark_eV": -4.8, "upper_mark_eV": -0.7}, "Cl 3p": {"electrons_per_atom": 5.6, "centre_eV": -1.98, "lower_mark_eV": -3.6, "upper_mark_eV": -1.1}}, "shares_within_0.3_eV_of_the_valence_band_top_percent": {"O 2p": 64, "Cl 3p": 13, "Bi 6s": 12, "Bi 6p": 8, "Y 4d": 1, "the rest": 2}, "shares_within_0.3_eV_of_the_conduction_band_bottom_percent": {"Bi 6p": 73, "Bi 6s": 4, "Y 4d": 3, "O 2p": 3, "Cl 3p": 1, "the rest": 16}, "shares_of_the_highest_filled_state_percent": {"O 2p": 50, "Cl 3p": 25, "Bi 6s": 13, "Bi 6p": 10, "Y 4d": 1, "the rest": 1}, "shares_of_the_lowest_empty_state_percent": {"Bi 6p": 76, "Bi 6s": 4, "Y 4d": 3, "the rest": 17}}, "ground_state": {"method": "r²SCAN", "program": "our DFT code", "energy_above_hull_meV_per_atom": 0, "magnetic_order": "none"}, "run_times": {"this_property": ["Our DFT code, r²SCAN single point with density of states (8 atoms, 147 k-points, 1,372-point k-mesh for the density of states): 7 s on 16 vCPUs (AMD EPYC)."]}}